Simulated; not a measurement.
{"formula": "Mo3Mn3N", "space_group": "Fd-3m", "property": "magnetic ground state among collinear orders", "method": {"name": "r²SCAN", "program": "dft", "known_error": "On metals of V to Ni other than oxides and halides in our tests, it told rightly whether a magnet has a net moment or is an antiferromagnet in 82 of 96, made strong magnets' net moments 14% too large on average, and gave moments to 13 of 22 that have no magnetic order. Its competing phases and elements may have used any of our builds. Put on one zero, their energies agreed within 0.13 meV per atom in nine of ten, but about one magnetic run in fifty ended in another state."}, "notes": ["The moments are spins alone, and a site's is that within a sphere whose radius is about 0.4 of its atom's shortest bond.", "A label such as Mn1 counts that element's sites, in the structure's order.", "The polarisation is averaged over about 0.1 eV.", "Moments that are too large can reverse the polarisation's sign, as they do in iron.", "In our tests r²SCAN made most magnetic metals' net moments too large, a few by over half. A weak moment can be several times too large, and even a large one may not be real.", "r²SCAN's large moments on Mn made several metals' volumes over 5% too large in our tests."], "caution": "Some of these results are doubtful; see the notes after them.", "structure": {"origin_choice": 2, "cell": {"a": 11.274}, "sites": [["Mo", "48f", 0.4358, 0.125, 0.125], ["Mn", "16c", 0, 0, 0], ["Mn", "32e", 0.209, 0.209, 0.209], ["N", "16d", 0.5, 0.5, 0.5]], "relaxed_in": "r²SCAN", "starting_structure": "a calculated one from the Alexandria database"}, "values": {"magnetic_order": "ferrimagnetic", "kind_of_order_is_decided_in_this_method": true, "net_moment_μB_per_formula_unit": 2.46, "magnetisation_T": 0.32, "site_moments_μB": {"Mo": -0.2, "Mn1": -2.93, "Mn2": 3.09}, "spin_polarisation_at_fermi_level_percent": 20, "list_of_orders": [{"order": "the ground state's order (spins opposed in all of the Mn1–Mn2 pairs at 2.45 Å and none of the Mn2–Mn2 pairs at 4.09 Å)", "energy_meV_per_magnetic_atom": 0}, {"order": "spins opposed in 3/4 of the Mn1–Mn2 pairs at 2.45 Å and 1/3 of the Mn2–Mn2 pairs at 4.09 Å", "energy_meV_per_magnetic_atom": 94}, {"order": "spins opposed in 3/4 of the Mn1–Mn2 pairs at 2.45 Å and half of the Mn2–Mn2 pairs at 4.09 Å", "energy_meV_per_magnetic_atom": 102}]}, "ground_state": {"method": "r²SCAN", "program": "dft", "energy_above_hull_meV_per_atom": 34}, "notes_on_the_results": {"notes": ["By their coarse meshes of k-points, the list's energies can be several meV off.", "Spins are opposed in all of the Mn1–Mn2 pairs at 2.45 Å and in none of the Mn2–Mn2 pairs at 2.68 Å. The pairs that N bridges at over 140° are Mo–N–Mo at 4.24 Å (180°), all parallel.", "This is the lowest state found from 28 collinear starts. The list's distances and energies, per Mn, are from rougher runs with fewer k-points, on the structure relaxed from parallel spins. Some spins of a parallel start turned over by themselves, so there is no relaxed parallel state to compare with. The list leaves out further states, from +113 up.", "It isn't a half-metal: the minority spin has a gap of 0.07 eV, but the Fermi level lies 0.20 eV below it."]}}